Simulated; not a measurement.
{"formula": "Mg2Pd5Au", "space_group": "I4/mmm", "property": "relaxed structure and formation energy", "method": {"name": "r²SCAN", "program": "dft", "known_error": "On alloys and other crystals with few anions or none in our tests, it missed measured formation enthalpies by 0.05 eV per atom and volumes by 1.5% on average. Its competing phases and elements may have used any of our builds. Put on one zero, their energies agreed within 0.13 meV per atom in nine of ten, but about one magnetic run in fifty ended in another state."}, "notes": ["A learned potential took the relaxation's first steps, and DFT finished it. No distortion of lower symmetry was looked for, except any that an order of spins or orbitals brings, so the crystal may be unstable against one.", "The values with spin–orbit coupling rest on a further run, with no atom moved. All the others leave it out.", "The hull is built from a list of measured and predicted phases of these elements, in the same method. Most of those were relaxed by a learned potential and then loosely by DFT, which in a few left the potential's cell as it was.", "In our tests the cohesive energies of 22 transition metals missed by 0.4 eV per atom on average, and a compound carries its elements' errors in proportion.", "The states at the Fermi level are averaged over about 0.1 eV.", "A label such as Pd1 counts that element's sites, in the structure's order.", "The formation energy is relative to hcp Mg, fcc Pd (ferromagnetic in r²SCAN, unlike the real metal; the moments lower that metal by about 10 meV per Pd atom) and fcc Au."], "values": {"formation_energy_eV_per_atom": -0.493, "energy_above_hull_meV_per_atom": 13, "cohesive_energy_eV_per_atom": 3.91, "band_gap_eV": 0.0, "states_at_fermi_level_per_eV_per_atom": 0.81, "unenhanced_sommerfeld_coefficient_mJ_per_K2_per_mol_of_atoms": 1.91, "density_g_per_cm3": 10.41, "volume_Å3_per_atom": 15.51, "magnetic_order": "none", "formation_energy_with_spin_orbit_eV_per_atom": -0.495, "band_gap_with_spin_orbit_eV": 0.0, "states_at_fermi_level_with_spin_orbit_per_eV_per_atom": 0.8, "dimensions_of_bonding": 3, "is_polar": false, "nearest_neighbours_Å": {"Mg–Pd": 2.79, "Pd–Au": 2.79, "Pd–Pd": 2.79}, "neighbours": {"Mg": "10 Pd (8 at 2.79 and 2 at 2.82 Å) and 2 Au at 2.82 Å [cuboctahedron]", "Pd1": "8 Pd at 2.79 Å and 4 Mg at 2.82 Å [cuboctahedron]", "Pd2": "6 Pd (2 at 2.79 and 4 at 2.82 Å), 4 Mg at 2.79 Å and 2 Au at 2.79 Å [cuboctahedron]", "Au": "8 Pd at 2.79 Å and 4 Mg at 2.82 Å [cuboctahedron]"}, "shortest_distances_of_other_pairs_Å": {"Mg–Mg": 3.9}, "lowest_mixture_of_other_formulas": [{"formula": "MgPd3", "space_group": "I4/mmm", "share_of_atoms": 0.5, "formation_energy_eV_per_atom": -0.471, "structure_is_from": "the Materials Project"}, {"formula": "MgPd2Au", "space_group": "P4/mmm", "share_of_atoms": 0.5, "formation_energy_eV_per_atom": -0.541, "structure_is_from": "OQMD"}], "energy_above_that_mixture_meV_per_atom": 13}, "structure": {"cell": {"a": 5.638, "c": 7.807}, "sites": [["Mg", "4c", 0, 0.5, 0], ["Pd", "2a", 0, 0, 0], ["Pd", "8f", 0.25, 0.25, 0.25], ["Au", "2b", 0, 0, 0.5]], "relaxed_in": "r²SCAN", "before_relaxation": {"source": "a calculated one from the Alexandria database", "space_group": "I4/mmm", "cell": {"a": 5.708, "c": 7.841}, "sites": [["Mg", "4c", 0, 0.5, 0], ["Pd", "2a", 0, 0, 0], ["Pd", "8f", 0.25, 0.25, 0.25], ["Au", "2b", 0, 0, 0.5]]}}, "notes_on_the_results": {"notes": ["Another structure of this formula, one from Alexandria in space group Pbam, lies 1 meV per atom below the crystal, which counts as a tie, and has nearly the same volume.", "No lower state came from starting with parallel or opposed spins."]}, "run_times": {"relaxation_and_ground_state": ["The learned potential PET-MAD, first guess at the structure, which DFT may not use (8 atoms): 9 s on 4 vCPUs (AMD EPYC).", "r²SCAN single point, 11 runs: from 8 s (8 atoms, 75 k-points, spin-polarised) to 47 s (16 atoms, 150 k-points, spin-polarised, light settings) on 4 vCPUs, summing to 4.0 min.", "r²SCAN single point (8 atoms, 7×7×7 k-mesh, spin-polarised, light settings): 10 s on 16 vCPUs (AMD EPYC).", "r²SCAN relaxation (8 atoms, 7×7×7 k-mesh, 7 steps): 35 s on 4 vCPUs (Intel Xeon).", "r²SCAN single point with band energies (8 atoms, 7×7×7 k-mesh, bands at 163 k-points): 18 s on 4 vCPUs (AMD EPYC).", "r²SCAN single point with density of states (8 atoms, 6×6×6 k-mesh, 12×12×12 k-mesh for the density of states): 24 s on 4 vCPUs (Intel Xeon).", "r²SCAN+SOC single point with density of states (8 atoms, 6×6×6 k-mesh, 12×12×12 k-mesh for the density of states): 20 s on 16 vCPUs (AMD EPYC).", "Together these used 30 vCPU-minutes."]}}